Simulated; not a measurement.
{"formula": "Al2CS", "space_group": "P-4m2", "property": "lattice thermal conductivity", "of": {"temperature_K": 600}, "method": {"name": "the phonons' Boltzmann equation with three-phonon, four-phonon and isotope scattering, and wave-like tunnelling between branches, on forces from r²SCAN", "program": "The DFT code, phono3py 4.13 and FourPhonon 1.3, with our own scripts for the force constants", "known_error": "In our test of r²SCAN near 300 K on 44 crystals that are bonded in three dimensions, it lay typically 13% above single crystals' measured values and 50% above polycrystals', and one in ten was off by a factor of 2."}, "notes": ["The conductivity is a mean over directions, for the perfect lattice as it is at 0 K, whether or not that survives to this temperature.", "The force constants were fitted to the forces in 128 randomly displaced supercells, with Born charges found by perturbation theory with r²SCAN.", "The strongest bonds set the cubic forces' share, which says little of a loosely held atom.", "The carriers' medians are weighted by the heat that each mode carries, and that of the free path needn't be the product of the other two. These medians follow whichever modes still carry the heat, so more scattering can raise them.", "Branches are counted from the lowest at each wavevector.", "The phonons' mesh has 3,179 wavevectors, and a listed mode's share of the heat is that of all its equivalent wavevectors together. The modes nearest Γ also stand for the longer waves that the mesh misses, so their shares, and those of the lowest frequencies, depend on the mesh.", "The grains' walls are taken to scatter every phonon. The values by axis within one grain include tunnelling.", "The crystal is taken as perfectly ordered, and any mixing of its elements on one kind of site, as in a solid solution, would usually lower the conductivity, and greatly if their masses differ widely.", "Wavevectors q are in the reciprocal axes of the conventional cell."], "caution": "The crystal's structure or ground state is in some doubt; see the notes after the results.", "values": {"conductivity_W_per_m_K": 40, "conductivity_by_axis_W_per_m_K": {"a": 45, "b": 45, "c": 29}, "isotopically_pure_conductivity_W_per_m_K": 40, "conductivity_in_100_nm_grains_W_per_m_K": 24, "conductivity_by_axis_within_one_100_nm_grain_W_per_m_K": {"a": 27, "b": 27, "c": 17}, "frequency_below_which_heat_is_carried_in_100_nm_grains_cm-1": {"50%": 180, "90%": 308}, "percent_of_heat_by_the_lowest_three_branches_in_100_nm_grains": 73, "lattice_thermal_diffusivity_mm2_per_s": 16, "isochoric_heat_capacity_MJ_per_m3_K": 2.49, "heat_carriers": {"median_free_path_nm": 54, "median_speed_km_per_s": 4.6, "median_lifetime_ps": 11, "percent_of_heat_capacity_that_carries_half_the_heat": 3.7}, "frequency_below_which_heat_is_carried_cm-1": {"50%": 146, "90%": 271}, "percent_of_heat_by_frequency_cm-1": {"0 to 50": 5, "50 to 100": 21, "100 to 150": 25, "150 to 200": 20, "200 to 250": 16, "250 to 300": 6, "300 to 350": 4, "over 350": 4}, "percent_of_heat_by_branch": {"1": 28, "2": 25, "3": 28, "4": 9, "5": 5, "6": 2, "7 to 12": 3}, "modes_that_carry_the_most_heat": [{"branch": 3, "at": "q = (1/17, 0, 0)", "equivalent_wavevectors": 4, "frequency_cm-1": 56, "speed_km_per_s": 9.6, "lifetime_ps": 96, "percent_of_heat": 3.4}, {"branch": 2, "at": "q = (1/17, 0, 1/11)", "equivalent_wavevectors": 8, "frequency_cm-1": 43, "speed_km_per_s": 5.1, "lifetime_ps": 97, "percent_of_heat": 1.7}, {"branch": 3, "at": "q = (2/17, 1/17, 1/11)", "equivalent_wavevectors": 16, "frequency_cm-1": 127, "speed_km_per_s": 8.8, "lifetime_ps": 15, "percent_of_heat": 1.2}, {"branch": 3, "at": "q = (1/17, 1/17, 0)", "equivalent_wavevectors": 4, "frequency_cm-1": 65, "speed_km_per_s": 8.1, "lifetime_ps": 54, "percent_of_heat": 1.2}, {"branch": 1, "at": "q = (2/17, 1/17, 0)", "equivalent_wavevectors": 8, "frequency_cm-1": 68, "speed_km_per_s": 7.1, "lifetime_ps": 43, "percent_of_heat": 1.1}, {"branch": 3, "at": "q = (1/17, 0, 1/11)", "equivalent_wavevectors": 8, "frequency_cm-1": 79, "speed_km_per_s": 9.5, "lifetime_ps": 18, "percent_of_heat": 1.1}, {"branch": 3, "at": "q = (2/17, 1/17, 0)", "equivalent_wavevectors": 8, "frequency_cm-1": 112, "speed_km_per_s": 8.6, "lifetime_ps": 26, "percent_of_heat": 1.0}, {"branch": 1, "at": "q = (1/17, 1/17, 1/11)", "equivalent_wavevectors": 8, "frequency_cm-1": 46, "speed_km_per_s": 4.6, "lifetime_ps": 78, "percent_of_heat": 1.0}], "heat_capacity_weighted_anharmonic_linewidth_percent_of_frequency": 0.79, "cubic_forces_at_classical_thermal_displacements_percent_of_harmonic": 21, "four_phonon_percent_of_heat_carrying_phonons_scattering": 10, "tunnelling_percent_of_conductivity": 0}, "structure": {"cell": {"a": 3.443, "c": 5.131}, "sites": [["Al", "2g", 0, 0.5, 0.1885], ["C", "1a", 0, 0, 0], ["S", "1c", 0.5, 0.5, 0.5]], "relaxed_in": "r²SCAN", "starting_structure": "a calculated one from the Open Quantum Materials Database"}, "ground_state": {"method": "r²SCAN", "program": "dft", "energy_above_hull_meV_per_atom": 48, "magnetic_order": "none"}, "notes_on_the_results": {"notes": ["The conductivity would be 14% higher without four-phonon scattering, and 4% lower in the relaxation-time approximation.", "Our own correction for the longest sound waves, which phono3py's mesh samples poorly, gives 6% of the conductivity.", "By the fitted force constants, the lowest optical mode at Γ is 237 cm⁻¹, moving the atoms mostly perpendicular to c, with 60% of its kinetic energy on Al, 27% on S and 13% on C; and the lowest mode of the waves that double the cell, at Z, is 137 cm⁻¹, moving the atoms mostly perpendicular to c, with 67% of its kinetic energy on Al, 22% on S and 11% on C. A mode can be low because its atoms are heavy, so these shares needn't show which atom is held most loosely.", "A separate calculation of its harmonic spectrum, by frozen waves, found no imaginary mode at its own wavevectors.", "The remaining notes are on the crystal's structure and ground state.", "The crystal lies 48 meV per atom above another structure of this formula, one from OQMD in space group I-42d.", "At its size, the gap in r²SCAN is typically 20 to 40% too narrow, by our tests, and can be under half the real one."]}, "run_times": {"this_property": ["Drawing of randomly displaced supercells: 1 s on 4 vCPUs (Intel Xeon).", "r²SCAN single point, 128 runs: from 5 s (16 atoms, 24 k-points) to 16 s (32 atoms, 18 k-points) on 4 vCPUs (AMD EPYC), summing to 21 min.", "r²SCAN single point, 4 runs (32 atoms): from 7 s (36 k-points) to 7 s (3×3×3 k-mesh) on 16 vCPUs (AMD EPYC), summing to 28 s.", "r²SCAN DFPT permittivity and Born charges with their ground state (4 atoms, 256 k-points, further k-points of its own for the field's response): 18 s on 4 vCPUs (AMD EPYC).", "phono3py and FourPhonon, phonon Boltzmann transport with three-phonon scattering and randomly sampled four-phonon processes, after a fit of force constants to given forces (4 atoms, 3,179 three-phonon q-points): 3.4 min on 16 vCPUs (AMD EPYC).", "Together these used 2.5 vCPU-hours."]}}